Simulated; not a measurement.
{"formula": "ZrNi", "space_group": "Cmcm", "property": "sound speeds, the Debye temperature, and rough estimates of the thermal conductivity", "method": {"name": "Christoffel's equation for sound, starting from the crystal as relaxed in LDA", "program": "dft", "run_in": "LDA", "by_quantity": ["Debye temperature, longitudinal speed of sound, transverse speed of sound: LDA, from the elastic constants"], "in_general": "The elastic constants, from strained cells in the ground state's own method, give the speeds and the Debye temperature. Cahill's model gives the conductivity of a glass, and Slack's formula a rough one for the crystal, with no scattering calculated and the anharmonicity guessed from Poisson's ratio. In our test on 51 measured crystals, with r²SCAN's elastic constants, Slack's was typically off by a factor of 2.6, either way. The ground state's own program gives the stresses. Our own scripts fit the elastic constants to them, and apply the published formulas."}, "values": {"longitudinal_sound_speed_of_a_polycrystal_in_km/s": 5.2, "shear_sound_speed_of_a_polycrystal_in_km/s": 2.21, "Debye_mean_of_the_sound_speeds_in_km/s": 2.45, "highest_sound_speed_in_any_direction_in_km/s": 5.85, "lowest_sound_speed_in_any_direction_in_km/s": 1.12, "acoustic_impedance_of_a_polycrystal_in_MRayl": 41.2, "Debye_temperature_from_the_elastic_constants_in_K": 291, "least_lattice_thermal_conductivity_at_300_K_by_Cahill's_model_in_W/(m_K)": 0.77, "lattice_thermal_conductivity_at_300_K_by_Slack's_formula_in_W/(m_K)": null}, "structure": {"cell": {"a": 3.236, "b": 9.778, "c": 3.972}, "sites": [["Zr", "4c", 0, 0.1387, 0.25], ["Ni", "4c", 0, 0.4171, 0.25]], "relaxed_in": "LDA", "starting_structure": "a measured one from the Crystallography Open Database"}, "notes_on_the_results": {"notes": ["Sound, from the elastic constants by the DFT code's LDA: in a polycrystal 5.20 km/s lengthwise and 2.21 in shear, from a bulk modulus of 162 GPa, a shear modulus of 38.8 GPa and a density of 7.92 g/cm³. Its acoustic impedance is 41.2 MRayl.", "The three waves' speeds in km/s are 5.05, 2.93 and 1.12 along a; 5.26, 3.36 and 1.12 along b; 5.36, 3.36 and 2.93 along c. Over all directions they range from 1.12 to 5.85.", "Debye temperature: 291 K, from a mean speed of 2.45 km/s, which is over the single crystal's directions and weights the slowest waves most.", "Cahill's model gives 0.77 W/(m K) at 300 K for the conductivity that its lattice would have as a glass, which is roughly the least that it could have.", "In LDA it is a metal, whose electrons carry and scatter heat, so Slack's estimate is left out."]}, "run_times": {"this_calculation": ["LDA relaxation in a fixed cell for the elastic constants, 6 runs (4 atoms, 10,051 k-points, 5 steps): 56 to 93 s each on 16 vCPUs (AMD EPYC), summing to 6.9 min."]}}